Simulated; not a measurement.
{"formula": "Ca3SnTe4", "space_group": "Cmmm", "property": "refractive index and optical absorption", "method": {"name": "r²SCAN+rVV10 by independent particles, moved to HSE06's gap, without excitons, local fields, phonons or spin–orbit coupling", "program": "dft", "known_error": "In our tests on 54 crystals with direct gaps over 1.2 eV, it missed the refractive index measured below the gap by 3% on average, while Abbe numbers were about a quarter too high, and absorption near the edge was often only half the measured."}, "notes": ["If p, d or f levels of Te form a band edge, spin–orbit coupling mixes them, which can shrink the spread between polarisations.", "The onsets share the error of HSE06's gap. In our tests on 150 semiconductors to which it gave 1 to 4 eV, HSE06 missed the measured gap by 0.3 eV on average, and was up to about 1 eV too narrow in ionic ones.", "Coordinates of k are in the reciprocal axes of the conventional cell.", "The remaining notes are on the crystal's structure and ground state.", "The gap in r²SCAN+rVV10 is typically 20 to 30% too narrow, by our tests."], "caution": "Some of these results are doubtful; see the notes after them.", "values": {"refractive_index_at_long_wavelengths": 2.87, "electronic_permittivity": 8.23, "refractive_index_at_589_nm": 3.3, "refractive_index_at_589_nm_by_polarisation": {"along a": 3.3, "along b": 3.23, "along c": 3.37}, "birefringence_at_long_wavelengths": 0.045, "birefringence_at_589_nm": 0.133, "abbe_number": null, "onset_of_direct_absorption_at_1_per_μm_eV": 2.44, "onset_above_band_gap_eV": 0.18, "onset_of_direct_absorption_at_10_per_μm_eV": 2.77, "direct_absorption_at_589_nm_per_μm": 0, "efficiency_of_an_ideal_solar_cell_0.5_μm_thick_by_direct_absorption_percent": 13.0}, "structure": {"cell": {"a": 9.014, "b": 12.731, "c": 4.491}, "sites": [["Ca", "2a", 0, 0, 0], ["Ca", "4f", 0.25, 0.25, 0.5], ["Sn", "2b", 0.5, 0, 0], ["Te", "4h", 0.2492, 0, 0.5], ["Te", "4i", 0, 0.2498, 0]], "relaxed_in": "r²SCAN+rVV10", "starting_structure": "a calculated one from the Alexandria database"}, "ground_state": {"method": "r²SCAN+rVV10", "program": "dft", "energy_above_hull_meV_per_atom": 29, "magnetic_order": "none"}, "notes_on_the_results": {"notes": ["Every transition is moved up by 0.24 eV, which makes the least direct gap 2.33 eV, as in HSE06. The band gap in HSE06 is 2.26 eV, and without phonons nothing is absorbed between the two.", "The transition across r²SCAN+rVV10's least direct gap, at the zone-boundary point k = (0.5, 0.5, 0), is allowed: its Kane energy 2|p|²/m is 1.19 eV, as a mean over polarisations (2.9 along a, 0.67 along b and 0.00 along c).", "Some polarisation reaches 1 per μm at 2.36 eV, and at 2.59 eV all of them do, a spread of 0.23 eV. By axis, it is first reached at 2.36 eV along a, 2.59 eV along b and 2.55 eV along c.", "Up to 9 eV, the mean ε₂, smoothed by 0.1 eV, has a peak of 18 at 3.9 eV.", "The mean index rises by 0.5605 from 656 to 486 nm, for an Abbe number of 4.1, which doesn't count, since the crystal absorbs at or near those wavelengths.", "Sunlight (AM1.5G) offers 9.6 mA/cm² above the band gap of 2.26 eV, of which a film 500 nm thick on a mirror, with no reflection at its front, absorbs 7.2 by direct transitions. With only the radiative loss of a perfect absorber with that gap, a film's efficiency would be 13.0%.", "Spin–orbit coupling, which is left out, narrows the least direct gap by 0.11 eV, and may move the onsets by as much."]}, "run_times": {"this_property": ["HSE06 single point with band energies (8 atoms, 45 k-points, bands at 7 k-points): 17 s on 16 vCPUs (AMD EPYC).", "r²SCAN+rVV10 single point with independent-particle optics (8 atoms, 72 k-points, 36-point k-mesh for the optics, 114 bands, k·p interpolation between the k-points): 73 s on 4 vCPUs (AMD EPYC).", "r²SCAN+rVV10 single point with independent-particle optics (8 atoms, 72 k-points, 1 k-point for the optics, 32 empty bands): 22 s on 4 vCPUs (AMD EPYC).", "Together these used 11 vCPU-minutes."]}}